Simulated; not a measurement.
{"formula": "LaCuOTe", "space_group": "P4/nmm", "property": "the gap and the moments in a hybrid functional", "method": {"name": "a hybrid functional, starting from the crystal as relaxed in r²SCAN", "program": "dft", "settings": {"hybrid": "PBE0"}, "run_in": "PBE0", "as_run": ["The DFT code calculated the crystal as relaxed in r²SCAN, with no atom moved, in PBE0, which has 25% exact exchange at every range, with the rest of exchange and correlation from PBE."], "in_general": "Bands and any moments are made self-consistent in the hybrid from the ground state's magnetic order, with atoms held and without spin–orbit coupling. The less a crystal screens, the more exact exchange it needs. In our tests against 125 nonmagnetic solids' measured gaps, HSE06 was mostly nearer where PBE0 gave under 5 eV, which averaged 0.5 too wide. PBE0 was nearer above. Beyond 6.5 eV both fell short. The DFT code gives the levels and the moments, and our own scripts find the band edges among them.", "caveats": ["Spin–orbit coupling, which is left out, may narrow this gap. In our tests on 257 tellurides, pooled over methods from PBE and r²SCAN to hybrids and G₀W₀, it took 0.2 eV off the gap in the median, and up to 0.6."]}, "notes": ["The DFT code calculated the crystal as relaxed in r²SCAN, with no atom moved, in PBE0, which has 25% exact exchange at every range, with the rest of exchange and correlation from PBE."], "values": {"band_gap_by_PBE0_in_eV": 2.87}, "structure": {"origin_choice": 2, "cell": {"a": 4.178, "c": 9.376}, "sites": [["La", "2c", 0.25, 0.25, 0.3737], ["Cu", "2a", 0.75, 0.25, 0], ["O", "2b", 0.75, 0.25, 0.5], ["Te", "2c", 0.25, 0.25, 0.8266]], "relaxed_in": "r²SCAN", "starting_structure": "a calculated one from the Materials Project"}, "notes_on_the_results": {"notes": ["Band gap (PBE0): 2.87 eV, direct, at Γ. Spin–orbit coupling, which is left out, may narrow this gap. In our tests on 257 tellurides, pooled over methods from PBE and r²SCAN to hybrids and G₀W₀, it took 0.2 eV off the gap in the median, and up to 0.6. r²SCAN's own gap is 1.48 eV, and direct."]}, "run_times": {"this_calculation": ["PBE0 single point with band energies (8 atoms, 147 k-points, bands at 3 k-points): 50 s on 16 vCPUs (AMD EPYC)."]}}